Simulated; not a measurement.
{"formula": "K2Na2Gd4Nb2O13", "space_group": "C2/c", "property": "refractive index and optical absorption", "method": {"name": "r²SCAN by independent particles, moved to HSE06's gap, without excitons, local fields, phonons or spin–orbit coupling", "program": "dft", "known_error": "We have no test on magnets, and in our tests on 54 other crystals with direct gaps over 1.2 eV, it missed the refractive index measured below the gap by 3% on average."}, "notes": ["In a magnet one shift for all transitions is crude, and those within an ion's own shell, which colour many such crystals, are missing. r²SCAN misplaces the f levels of Gd, so the transitions from or to them are unreliable.", "The onsets share the error of HSE06's gap. In our tests on 35 oxides of early transition metals to which it gave over 4 eV, HSE06's gap was always wider than the measured one, mostly an edge of absorption, by 1.0 eV on average.", "The remaining notes are on the crystal's structure and ground state.", "In a wide-gap oxide of Ti, V, Nb, Ta, Mo or W, the gap in r²SCAN is typically 0 to 15% below the measured edge of absorption, by our tests.", "r²SCAN can choose the wrong magnetic order, or give one to a crystal that really has none."], "caution": "The crystal's structure or ground state is in some doubt; see the notes after the results.", "values": {"refractive_index_at_long_wavelengths": 1.9, "electronic_permittivity": 3.6, "refractive_index_at_589_nm": 1.93, "refractive_index_at_589_nm_by_polarisation": {"at 57° from c": 1.92, "at 30° from a": 1.93, "along b": 1.94}, "birefringence_at_long_wavelengths": 0.013, "birefringence_at_589_nm": 0.015, "abbe_number": 40, "onset_of_direct_absorption_at_1_per_μm_eV": 5.57, "onset_above_band_gap_eV": 0.08, "onset_of_direct_absorption_at_10_per_μm_eV": 5.8, "direct_absorption_at_589_nm_per_μm": 0, "efficiency_of_an_ideal_solar_cell_0.5_μm_thick_by_direct_absorption_percent": 0.0}, "structure": {"cell": {"a": 24.022, "b": 5.632, "c": 11.151, "beta": 116.38}, "sites": [["K", "8f", 0.2492, 0.0543, 0.1329], ["Na", "8f", 0.1587, 0.4612, 0.5225], ["Gd", "8f", 0.0623, 0.4632, 0.6717], ["Gd", "8f", 0.0626, 0.0463, 0.9496], ["Nb", "8f", 0.1506, 0.0348, 0.2824], ["O", "4e", 0, 0.7424, 0.25], ["O", "8f", 0.0009, 0.2513, 0.4764], ["O", "8f", 0.0999, 0.2311, 0.3396], ["O", "8f", 0.1298, 0.1905, 0.6373], ["O", "8f", 0.1314, 0.2754, 0.1395], ["O", "8f", 0.1345, 0.2265, 0.877], ["O", "8f", 0.2353, 0.0653, 0.376]], "relaxed_in": "r²SCAN", "starting_structure": "a measured one from the Crystallography Open Database"}, "ground_state": {"method": "r²SCAN", "program": "dft", "energy_above_hull_meV_per_atom": 0, "magnetic_order": "antiferromagnetic", "kind_of_order_is_decided_in_this_method": false}, "notes_on_the_results": {"notes": ["Every transition is moved up by 1.19 eV, which makes the least direct gap 5.49 eV, as in HSE06. That is also its band gap.", "The transition across r²SCAN's least direct gap, at Γ, is weak: its Kane energy 2|p|²/m is 0.10 eV, as a mean over polarisations. The first transition at that point whose mean Kane energy is 1 eV or more lies 0.61 eV higher.", "Some polarisation reaches 1 per μm at 5.50 eV, and at 5.73 eV all of them do, a spread of 0.24 eV. The first polarisation lies along b and the last nearly perpendicular to the bc plane, 90° apart.", "Up to 12 eV, the mean ε₂, smoothed by 0.1 eV, has peaks of 4.5 at 8.1 eV and 4.8 at 9.6 eV.", "The remaining notes are on the crystal's structure and ground state.", "The magnetic order is undecided, since the lowest states are too close to rank with confidence."]}, "run_times": {"this_property": ["HSE06 single point with band energies (46 atoms, 10 k-points, bands at 4 k-points, spin-polarised): 2.9 min on 32 vCPUs (AMD EPYC).", "r²SCAN single point with independent-particle optics (46 atoms, 64 k-points, 32-point k-mesh for the optics, 470 bands, k·p interpolation between the k-points, spin-polarised): 5.2 min on 16 vCPUs (AMD EPYC).", "r²SCAN single point with independent-particle optics (46 atoms, 64 k-points, 1 k-point for the optics, 197 empty bands, spin-polarised): 6.0 min on 16 vCPUs (AMD EPYC).", "Together these used 4.5 vCPU-hours."]}}